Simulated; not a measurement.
{"formula": "Ag2CO3", "space_group": "P2_1/m", "property": "vacancy", "of": {"defect": "C vacancy", "charge": 0}, "method": {"name": "r²SCAN supercell, relaxed in a fixed cell", "program": "dft", "known_error": "In 25 pure metals the vacancy's energy was 0.3 eV from the measured one on average and up to 1.1 eV off, and five vacancies other than O's in compounds with a gap were 0.2 to 1.1 eV too low; no alloy or metallic compound was checked, and of magnetic compounds only two oxides, whose O vacancies were 0.3 and 0.9 eV too high."}, "notes": ["It is in a supercell of 96 atoms that repeats every 11.3 Å.", "In the compound the chemical potential of C is at most its element's, and wherever it is lower, the vacancy costs less by as much.", "Only the neutral defect was calculated, though in a crystal with a gap a charged one may cost less.", "The remaining notes are on the crystal's structure and ground state.", "r²SCAN puts Cu's and Ag's filled d levels too high, so such a compound's gap is typically 0.8 to 1.5 eV too narrow, and can close."], "structure": {"cell": {"a": 3.182, "b": 9.643, "c": 4.901, "beta": 93.57}, "sites": [["Ag", "4f", 0.2359, 0.0716, 0.2007], ["C", "2e", 0.7958, 0.25, 0.715], ["O", "2e", 0.9721, 0.25, 0.9607], ["O", "4f", 0.2915, 0.6348, 0.4066]], "relaxed_in": "r²SCAN", "starting_structure": "a measured one from the Crystallography Open Database"}, "values": {"formation_energy_with_its_atom_put_in_its_element_eV": 6.43, "the_same_with_no_atom_moved_eV": 9.08, "element_as": "graphite (space group P6_3/mmc)", "change_of_net_moment_muB": null}, "ground_state": {"method": "r²SCAN", "program": "dft", "energy_above_hull_meV_per_atom": 0, "magnetic_order": "none"}, "notes_on_the_results": {"notes": ["Relaxing moves the nearest atoms: 3 O by between 1.08 Å inwards and 0.09 Å outwards. The distances that shorten by 0.4 Å or more, to under 3.6 Å, are 2 O–O from 2.23 to 1.44 Å, 1 Ag–O from 3.19 to 2.60 Å, 1 Ag–O from 4.33 to 3.12 Å, 1 Ag–O from 4.37 to 3.23 Å, 1 Ag–O from 3.87 to 3.25 Å, 1 Ag–O from 4.44 to 3.42 Å and 2 more, which may include new bonds.", "It has no moment. A state with another net moment lies within 0.01 eV of this one, so its moment is unsure. The crystal's gap in r²SCAN is 0.82 eV, and the vacancy leaves no level deep in it, and no free electrons or holes.", "A learned potential (PET-OMat) gave DFT its first guess. It also pushed the atoms around this vacancy to look for other minima, and the lowest that it reached in that way led DFT to the form that counts. Such a search can miss a still lower one. Two further starting structures for DFT had a new bond between two of the vacancy's anions. Those gave no clearly lower form. Each guess in which two O had paired was also relaxed with spin on them from its first step. One of those ended at about the lowest form's energy and moment. Also relaxed: the same site from its first guess, 0.01 eV higher (its largest move is O's 0.73 Å and its shortest new contact is O–O at 1.26 Å); the same site from a starting structure with bonded anions, 0.31 eV higher (its largest move is O's 1.04 Å and its shortest new contact is O–O at 1.46 Å); the same site from the undistorted crystal, 1.41 eV higher (its largest move is Ag's 0.44 Å and its shortest new contact is Ag–O at 2.73 Å)."]}, "run_times": {"this_property": ["The learned potential PET-OMat, relaxations of a supercell with a vacancy (95 atoms, 1 defect position): 3.4 min on 16 vCPUs (AMD EPYC).", "r²SCAN relaxation in a fixed cell, 11 runs (8 k-points): from 62 s (96 atoms, 6 steps) to 3.1 min (95 atoms, spin-polarised, 7 steps) on 16 vCPUs, summing to 22 min.", "r²SCAN single point, 19 runs (95 atoms): from 40 s (8 k-points) to 4.9 min (8 k-points, spin-polarised) on 16 vCPUs, summing to 38 min.", "r²SCAN single point, 3 runs: from 8 s (12 atoms, 64 k-points) to 3.6 min (95 atoms, 8 k-points, spin-polarised) on 4 vCPUs, summing to 4.0 min.", "Together these used 17 vCPU-hours.", "Its runs, timed or not, include those on the perfect crystal, but not any shared ones behind its element's energy."]}}